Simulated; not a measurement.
{"formula": "BaAg2GaTe4", "space_group": "I-42m", "property": "plasma frequency and Fermi velocity", "method": {"name": "r²SCAN+rVV10", "program": "The DFT code and BoltzTraP2 26.3.1", "known_error": "In our tests on 28 metals, its plasma frequencies missed the measured ones by 13% in the median and were mostly too high, most of all in the magnets Fe and FeSn, at 1.7 and 2.6 times the measured."}, "notes": ["BoltzTraP2 interpolated the bands from 94 irreducible k-points. The sums over the Fermi surface are at 300 K, without spin–orbit coupling. The plasma frequency is Drude's, unscreened. All electrons are taken to have one mean free path λ, which isn't calculated. Correlations that make electrons heavier are left out."], "values": {"plasma_frequency_eV": 1.96, "rms_fermi_velocity_1e5_m_per_s": 3.2, "resistivity_times_mean_free_path_1e-16_ohm_m2": 48.1, "lowest_plasma_frequency_eV": 1.47, "highest_plasma_frequency_eV": 2.16, "resistivity_times_mean_free_path_along_best_axis_1e-16_ohm_m2": 40.9, "resistivity_times_mean_free_path_along_worst_axis_1e-16_ohm_m2": 74.5}, "structure": {"cell": {"a": 7.615, "c": 8.569}, "sites": [["Ag", "4d", 0, 0.5, 0.25], ["Ba", "2a", 0, 0, 0], ["Ga", "2b", 0, 0, 0.5], ["Te", "8i", 0.2016, 0.2016, 0.3303]], "relaxed_in": "r²SCAN+rVV10", "starting_structure": "a calculated one from the Alexandria database"}, "ground_state": {"method": "r²SCAN+rVV10", "program": "dft", "energy_above_hull_meV_per_atom": 45, "magnetic_order": "none"}, "notes_on_the_results": {"notes": ["The plasma frequency is 2.16 eV in the ab plane and 1.47 along c, with a root mean square of 1.96. On their own k-mesh, these sums have 0.44 states per eV and atom at the Fermi level.", "The resistivity times λ is 40.9 × 10⁻¹⁶ Ω m² in the ab plane and 74.5 along c, with a harmonic mean of 48.1."]}, "run_times": {"this_property": ["r²SCAN+rVV10 single point with band energies (8 atoms, 192 k-points, bands at 40 k-points): 30 s on 4 vCPUs (AMD EPYC).", "r²SCAN+rVV10 single point with band energies, 2 runs (8 atoms, 192 k-points): 16 s (bands at 94 k-points) and 34 s (bands at 320 k-points) on 16 vCPUs (AMD EPYC).", "BoltzTraP2, band interpolation and Boltzmann transport, 2 runs (8 atoms, 3 bands): 2 s (40 irreducible k-points) and 2 s (94 irreducible k-points) on 4 vCPUs (AMD EPYC).", "Together these used 16 vCPU-minutes."]}}